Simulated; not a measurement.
{"formula": "CaAg10Zn2", "space_group": "Fmmm", "property": "Bader charges", "method": {"name": "r²SCAN, with Bader's analysis of the density", "program": "our DFT code", "known_error": "In our tests on over 100 crystals, our DFT code's and VASP's mean charges of an element differed by 0.01 e in the median, and by about 0.3 e at most, in perchlorates, where our DFT code's match a calculation with all the electrons."}, "notes": ["Sites are numbered by element in the order of the structure's list, and are given only where an element's atoms differ by 0.05 e or more.", "A Bader charge is not an oxidation state: in a salt it's usually smaller, and in an alloy it also counts how the atoms share the space.", "Our own script averages the atoms' charges, and gives any maximum of the density on a bond between two like atoms of a non-metal or metalloid to those atoms.", "Electrons between the atoms, as in an electride, count as an atom's unless the density has a maximum there."], "structure": {"cell": {"a": 5.332, "b": 13.354, "c": 13.307}, "sites": [["Ca", "4a", 0, 0, 0], ["Ag", "8e", 0.25, 0.25, 0], ["Ag", "16m", 0, 0.1059, 0.3878], ["Ag", "16m", 0, 0.1724, 0.1784], ["Zn", "8d", 0.25, 0, 0.25]], "relaxed_in": "r²SCAN", "starting_structure": "a calculated one from the Alexandria database"}, "values": {"mean_charges_e": {"Ca": 1.46, "Ag": -0.18, "Zn": 0.18}, "charges_of_unlike_sites_e": {"Ag1": -0.14, "Ag2": -0.25, "Ag3": -0.13}, "mean_basin_volumes_Å3": {"Ca": 14.8, "Ag": 19.3, "Zn": 14.3}}, "ground_state": {"method": "r²SCAN", "program": "our DFT code", "energy_above_hull_meV_per_atom": 15, "magnetic_order": "none"}, "run_times": {"this_property": ["Our DFT code, r²SCAN single point with Bader charges (13 atoms, 384 k-points): 20 s on 16 vCPUs (AMD EPYC)."]}}